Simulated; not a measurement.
{"formula": "Rb3TiF6", "space_group": "P-1", "property": "magnetic ground state among collinear orders", "method": {"name": "r²SCAN+U (U = 1.4 eV on Ti)", "program": "dft", "known_error": "On oxides and halides with a U in our tests, it told rightly whether a magnet has a net moment or is an antiferromagnet in 158 of 184, missed measured ordered moments by 0.3 μB on average, and gave an order to 10 of 11 that really have none. Its competing phases and elements may have used any of our builds. Put on one zero, their energies agreed within 0.13 meV per atom in nine of ten, but about one magnetic run in fifty ended in another state."}, "notes": ["The moments are spins alone, and a site's is that within a sphere whose radius is about 0.4 of its atom's shortest bond.", "In our tests on five chlorides and bromides, the gap in r²SCAN with a U was up to 1.5 eV too narrow. We have tested no fluoride, whose gap may be several eV too narrow.", "A U can give moments to a compound with one d electron that really has none, as it does the metal SrVO₃, and VO₂, whose ions really pair.", "With a U, an order of the d orbitals can distort a crystal far more than it really does."], "caution": "Some of these results are doubtful; see the notes after them.", "values": {"magnetic_order": "ferromagnetic", "kind_of_order_is_decided_in_this_method": false, "net_moment_μB_per_formula_unit": 1.0, "magnetisation_T": 0.062, "site_moments_μB": {"Ti": 0.72}}, "structure": {"cell": {"a": 6.154, "b": 6.293, "c": 6.532, "alpha": 61.9, "beta": 62.64, "gamma": 62.51}, "sites": [["Rb", "1a", 0, 0, 0], ["Rb", "2i", 0.257, 0.2365, 0.267], ["Ti", "1h", 0.5, 0.5, 0.5], ["F", "2i", 0.2103, 0.368, 0.6537], ["F", "2i", 0.2844, 0.7712, 0.6585], ["F", "2i", 0.3857, 0.7376, 0.2068]], "relaxed_in": "r²SCAN+U (U = 1.4 eV on Ti)", "starting_structure": "a calculated one from the Alexandria database"}, "ground_state": {"method": "r²SCAN+U", "program": "dft", "energy_above_hull_meV_per_atom": 0}, "notes_on_the_results": {"notes": ["The lowest orders that were compared lie within 1 meV per magnetic atom of each other, so in this method the crystal would order only below about 10 K, if at all, unless other pairs of spins couple more strongly.", "The crystal's relaxation began in space group C2/m with 10 atoms in the primitive cell, and didn't keep that symmetry.", "The magnetic order is undecided, since the lowest states are too close to rank with confidence. One of them has opposed spins and no net moment, and the values are for another.", "This is the lowest state found from nine collinear starts. With the full k-points, and relaxed only where that promised a gain, the best other state, in which the share of Ti–Ti pairs that are opposed is none at 6.15 Å, none at 6.29 Å and all at 6.53 Å, lies within 0.1 meV per Ti of it.", "The electrons with a U may settle in several states, and this is the lowest that a search found in this cell. The orbitals with a U have less symmetry than the starting structure, and the atoms were free to follow."]}}